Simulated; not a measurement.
{"formula": "Ca3EuPt2Si6", "space_group": "P6/mmm", "property": "plasma frequency and Fermi velocity", "method": {"name": "r²SCAN", "program": "The DFT code and BoltzTraP2 26.3.1", "known_error": "In our tests on 28 metals, its plasma frequencies missed the measured ones by 13% in the median and were mostly too high, most of all in the magnets Fe and FeSn, at 1.7 and 2.6 times the measured."}, "notes": ["BoltzTraP2 interpolated the bands from 11594 irreducible k-points. The sums over the Fermi surface are at 300 K, without spin–orbit coupling. The plasma frequency is Drude's, unscreened. All electrons are taken to have one mean free path λ, which isn't calculated. Correlations that make electrons heavier are left out.", "These are the figures of the magnetic order that is given, and can change much with that order.", "The remaining notes are on the crystal's structure and ground state.", "r²SCAN puts Eu's filled 4f levels too high, which narrows the gap of a compound of divalent Eu or closes it, and its volume can be 5% too small. It also binds trivalent Eu too weakly, by about 0.6 eV for each Eu atom beyond its usual error, in our test against measurement.", "r²SCAN can choose the wrong magnetic order in a metal."], "structure": {"cell": {"a": 8.194, "c": 4.268}, "sites": [["Ca", "3f", 0.5, 0, 0], ["Eu", "1a", 0, 0, 0], ["Pt", "2d", "1/3", "2/3", 0.5], ["Si", "6m", 0.1665, 0.333, 0.5]], "relaxed_in": "r²SCAN", "starting_structure": "a calculated one, made by putting other elements into a structure from the Materials Project or the Crystallography Open Database and relaxing it with the learned potential PET-OMat"}, "values": {"plasma_frequency_eV": 2.42, "rms_fermi_velocity_1e5_m_per_s": 4.33, "resistivity_times_mean_free_path_1e-16_ohm_m2": 39.4, "lowest_plasma_frequency_eV": 2.35, "highest_plasma_frequency_eV": 2.45, "resistivity_times_mean_free_path_along_best_axis_1e-16_ohm_m2": 34.8, "resistivity_times_mean_free_path_along_worst_axis_1e-16_ohm_m2": 42.1}, "ground_state": {"method": "r²SCAN", "program": "dft", "energy_above_hull_meV_per_atom": 0, "magnetic_order": "antiferromagnetic"}, "notes_on_the_results": {"notes": ["The plasma frequency is 2.45 eV in the ab plane and 2.35 along c, with a root mean square of 2.42. On their own k-mesh, these sums have 0.25 states per eV and atom at the Fermi level.", "The resistivity times λ is 42.1 × 10⁻¹⁶ Ω m² in the ab plane and 34.8 along c, with a harmonic mean of 39.4."]}, "run_times": {"this_property": ["r²SCAN single point with band energies, 56 runs (24 atoms, 6×6×6 k-mesh, spin-polarised): from 56 s (bands at 28 k-points) to 4.3 min (bands at 414 k-points) on 16 vCPUs, summing to 2.2 h.", "BoltzTraP2, band interpolation and Boltzmann transport, 6 runs (24 atoms, 30 bands): from 4 s (28 irreducible k-points) to 45 s (1,600 irreducible k-points) on 4 vCPUs (AMD EPYC), summing to 88 s.", "BoltzTraP2, band interpolation and Boltzmann transport, 2 runs (24 atoms, 30 bands): 3.1 min (4,224 irreducible k-points) and 18 min (11,594 irreducible k-points) on 32 vCPUs (AMD EPYC).", "Together these used 46 vCPU-hours."]}}